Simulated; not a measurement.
{"material": "amorphous Hf₆₁Ta₃₁Ba₈ oxide", "nominal_atomic_percent": {"Ba": 2.6, "Hf": 19.84, "O": 67.48, "Ta": 10.08}, "how_its_cells_were_made": "The learned potential PET-MAD-S 1.6 cooled 6 melts of about 100 atoms (starting temperature 4400 to 4500 K) at 97 to 99 K/ps, with its pressure corrected to DFT's, to 45% of their starting temperature, and then to 300 K in a few ps. VASP, in r²SCAN+rVV10 without spin, then relaxed each glass's atoms and volume at 0 K. Springs kept the hot anions from pairing. So fast a quench leaves more disorder than a real glass has, and the composition may really crystallise or unmix.", "cell": "Number 2 of 6. One cell's values scatter about the glass's.", "atoms_in_the_cell": {"Ba": 2, "Hf": 20, "O": 67, "Ta": 10}, "structure": {"method": "A learned potential's quench, last relaxed in r²SCAN+rVV10 by our DFT code.", "cubic_cell_side_angstrom": 10.794, "positions_angstrom": {"Ba": [[0.93, 3.35, 0.71], [0.19, 8.58, 6.15]], "Hf": [[3.53, 6.72, 6.16], [6.96, 2.39, 9.41], [6.77, 7.69, 0.88], [10.05, 0.09, 0.28], [6.58, 8.46, 4.16], [9.78, 8.3, 2.44], [3.55, 3.84, 8.85], [9.63, 0.59, 3.52], [6.79, 0.52, 1.42], [0.41, 5.31, 8.01], [5.11, 5.67, 3.44], [1.84, 10.02, 2.22], [9.98, 1.29, 7.93], [5.6, 6.3, 8.98], [10.73, 7.62, 10.27], [10.23, 3.3, 5.26], [2.1, 1.42, 6.75], [5.08, 3.35, 1.14], [4.83, 0.56, 4.06], [8.06, 3.31, 2.8]], "O": [[9.55, 9.35, 9.72], [5.12, 7.18, 4.91], [6.24, 4.14, 2.86], [0.86, 4.56, 4.22], [0.68, 0.16, 7.2], [4.58, 5.08, 7.4], [2.62, 0.11, 0.56], [2.18, 5.66, 1.88], [9.32, 1.37, 5.55], [5.58, 3.83, 9.96], [0.13, 9.71, 3.54], [8.82, 10.28, 7.51], [7.77, 7.19, 5.44], [6.83, 9.58, 0.21], [8.11, 0.7, 10.17], [5.39, 2.54, 7.9], [0.3, 0.84, 1.85], [10.65, 7.24, 8.3], [9.13, 4.5, 1.55], [4.49, 5.27, 1.54], [8.47, 3.72, 9.62], [5.63, 7.36, 2.54], [5.78, 9.88, 5.54], [2.86, 3.1, 2.49], [9.73, 5.01, 6.56], [7.12, 7.92, 9.1], [8.8, 10.34, 1.85], [2.22, 7.27, 4.39], [3.08, 10.71, 3.58], [4.94, 7.59, 10.71], [3.88, 10.14, 8.84], [6.4, 10.39, 7.85], [10.7, 1.44, 9.76], [10.41, 5.51, 10.04], [5.13, 1.53, 2.23], [1.81, 5.99, 6.84], [2.85, 8.33, 1.75], [6.31, 1.7, 5.58], [2.97, 8.69, 6.45], [7.2, 5.52, 7.82], [2.76, 1.72, 8.63], [3.76, 0.43, 6.24], [0.17, 6.91, 1.68], [1.9, 7.28, 10.24], [6.18, 4.67, 5.43], [7.11, 2.62, 0.92], [7.88, 7.94, 2.7], [3.8, 5.64, 9.77], [6.85, 5.84, 10.73], [3.56, 5.07, 4.62], [7.75, 1.38, 3.09], [1.65, 4.2, 9.09], [8.47, 4.18, 4.64], [1.35, 2.09, 4.9], [10.28, 7.12, 4.03], [0.23, 2.86, 7.15], [3.13, 3.27, 6.61], [9.98, 2.6, 3.33], [3.47, 2.74, 10.73], [5.52, 1.05, 10.42], [6.0, 10.06, 2.93], [8.22, 10.03, 4.76], [0.3, 9.23, 0.85], [4.29, 2.53, 4.57], [7.99, 1.87, 7.66], [8.84, 7.27, 0.44], [4.9, 7.69, 7.62]], "Ta": [[5.09, 3.3, 6.23], [3.67, 0.84, 10.06], [2.58, 3.41, 4.21], [7.52, 0.33, 6.22], [4.47, 9.58, 7.15], [7.87, 5.5, 6.1], [3.27, 6.82, 0.63], [7.71, 9.65, 9.17], [8.66, 5.21, 10.72], [1.1, 6.3, 3.34]]}}, "density": {"method": "The volume that VASP's r²SCAN+rVV10 gave after the learned potential's quench.", "known_error": "It was 4% from the measured density (root mean square) in 45 oxide glasses and dense films.", "g_per_cm3": 8.88}, "thermal_conductivity": {"method": "Calculated by the harmonic theory of Allen and Feldman, in r²SCAN+rVV10 without spin, by our plane-wave PAW DFT code. That relaxed the cell's atoms again at its volume, to 0.003 eV/Å, and found its force constants by perturbation theory, at 500 eV and Γ. They were interpolated to 4×4×4 wavevectors, with the long-ranged forces of the Born charges. A mode's diffusivity sums its couplings to the others by the heat flux, and we gave that sum's delta function a Gaussian's standard deviation of 1.1 meV, which is four spacings of the lower half of the modes. The modes have Bose–Einstein statistics, and the structure is frozen at every temperature. Anharmonicity, the long free paths of sound waves, any electrons' heat and a film's interfaces are left out.", "known_error": "It usually reads low, and it failed its check on films. For about 55 bulk oxide glasses at room temperature, it gave a median 0.8 of the measured value, and 0.65 to 1.1 for eight in ten. About a quarter of those were measured as diffusivities, which we multiplied by our own heat capacities. For 19 oxide and nitride films the median was 0.8 too, but that range was 0.5 to 1.6, and it predicted the changes between one laboratory's films no better than assuming none. In–Zn and In–Ga–Zn oxides read 0.45 to 0.75, and no oxide of Hf or Zr could be checked. Other temperatures are nearly unchecked, and the cold values can be much lower still, as Si₃N₄'s was at 100 K.", "at_300_k_w_per_m_k": 0.772, "along_x_y_and_z_at_300_k_w_per_m_k": [0.757, 0.746, 0.811], "by_temperature_w_per_m_k": {"100 K": 0.375, "150 K": 0.516, "200 K": 0.626, "250 K": 0.71, "300 K": 0.772, "400 K": 0.851, "500 K": 0.897, "600 K": 0.924}}, "dielectric_response": {"method": "Perturbation theory in r²SCAN+rVV10 by our DFT code, on a shifted 2×2×2 mesh, with the ions' part from the harmonic modes at Γ. One soft mode can dominate that part in a cell.", "known_error": "These weren't themselves checked against measurements. In 356 oxide cells both constants were a median 2% above those of a method in VASP, whose static constant erred by about 25% against measured oxides. That one was 1.6 to 1.8 times too high for five of nine films with much La or Zr, and only 0.4 to 0.6 of the four highest measured constants, those of Nb₂O₅, SrTa₂O₆, LaLuO₃ and a bismuth borate.", "electronic_dielectric_constant": 4.37, "static_dielectric_constant": 18.0, "mean_born_charges_e": {"Ba": 2.95, "Hf": 5.05, "O": -2.44, "Ta": 5.66}}, "run_times": ["r²SCAN+rVV10 relaxation, perturbation theory with a field and Allen–Feldman sums in our DFT code (99 atoms): 895 s on 16 vCPUs (AMD EPYC)."]}